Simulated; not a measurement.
{"formula": "Na2SnBr6", "space_group": "P-31m", "property": "Bader charges", "method": {"name": "r²SCAN+rVV10, with Bader's analysis of the density", "program": "our DFT code", "known_error": "In our tests on over 100 crystals, our DFT code's and VASP's mean charges of an element differed by 0.01 e in the median, and by about 0.3 e at most, in perchlorates, where our DFT code's match a calculation with all the electrons."}, "notes": ["A Bader charge is not an oxidation state: in a salt it's usually smaller, and in an alloy it also counts how the atoms share the space.", "Our own script averages the atoms' charges, and gives any maximum of the density on a bond between two like atoms of a non-metal or metalloid to those atoms.", "The values leave out spin–orbit coupling.", "The remaining notes are on the crystal's structure and ground state.", "The gap of a halide in r²SCAN+rVV10 is typically 25 to 35% too narrow, by our tests."], "values": {"mean_charges_e": {"Na": 0.87, "Sn": 1.8, "Br": -0.59}, "mean_basin_volumes_Å3": {"Na": 9.3, "Sn": 14.7, "Br": 39.9}}, "structure": {"cell": {"a": 7.082, "c": 6.402}, "sites": [["Na", "2c", "1/3", "2/3", 0], ["Sn", "1a", 0, 0, 0], ["Br", "6k", 0.3017, 0, 0.2405]], "relaxed_in": "r²SCAN+rVV10", "starting_structure": "a calculated one, made by putting other elements into a structure from the Materials Project or the Crystallography Open Database and relaxing it with the learned potential PET-OMat"}, "ground_state": {"method": "r²SCAN+rVV10", "program": "our DFT code", "energy_above_hull_meV_per_atom": 8, "magnetic_order": "none"}, "notes_on_the_results": {"notes": ["The remaining notes are on the crystal's structure and ground state.", "The crystal lies 8 meV per atom above another structure of this formula, one built by analogy with a form of K₂SnBr₆, in space group P2_1/c."]}, "run_times": {"this_property": ["Our DFT code, r²SCAN+rVV10 single point with Bader charges (9 atoms, 150 k-points): 26 s on 4 vCPUs (Intel Xeon)."]}}